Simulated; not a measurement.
{"material": "amorphous Hf₀.₇Al₀.₃O₁.₃₅N₀.₃₄ on Si", "family": "amorphous insulators on silicon, germanium and other cubic channels", "design": {"channel": "Si", "host": "Hf", "guest": "Al", "share": 0.3, "nitrogen": 0.2}, "what": "one cell of amorphous Hf₀.₇Al₀.₃O₁.₃₅N₀.₃₄", "formula": "Al12Hf28N14O53", "method": "Quenched from the melt with the learned potential PET-MAD, which also gave the vibrations, and relaxed with its cell in r²SCAN (our DFT code). The gap with vibrations is from one snapshot, so its difference from the gap at rest is noisy. A gap is at Γ. It passes over one filled level for every 20 anions, and up to as many empty ones that are spread over fewer than ten atoms. The optical permittivity is from r²SCAN in VASP.", "check_against_measurements": {"summary": "This method failed its check, against internal photoemission from one group on 12 channels and photoemission from seven groups on silicon. Between channels, a change in the insulator's conduction edge over the channel's valence edge was 0.68 eV off (root mean square), where 0.5 was allowed and predicting no change gives 0.70. A change of insulator was 0.69 eV off for electrons, against 0.64, and 0.87 for holes, against 0.92. Without silica, both were about twice as far off as predicting no change. Against internal photoemission, the conduction edges of insulators other than silica lay 0.5 eV too low on silicon, on average, and 0.5 eV too high on germanium. Barriers for holes were 0.7 eV too high on average, and Al₂O₃'s and HfO₂'s on silicon 0.9 to 2.3 eV too high. Nine of the alloy channels weren't compared, SiGe among them. The channel's gap, which the barrier for electrons subtracts, is unchecked, as are the density, the permittivity and the bonds.", "properties": {}}, "caveats": ["By our own rule, a cell is partly crystallised if its cations' strongest Bragg peak is over half a perfect crystal's. Glassy ones have 0.15 to 0.4 of it, and some lie between.", "The hybrid's gaps of these glasses can miss those of real films by about 2 eV either way. Silica's is 9.9 eV against a measured 8.9 (Afanas'ev and Stesmans, 2000)."], "quench_ps": 13.8, "partly_crystallised": false, "density_g_cm3": 7.561, "optical_permittivity_zz": 4.218, "gap_ev": {"r2scan": 3.638, "hse06": 4.533, "dielectric_dependent_pbe0": 5.171, "dielectric_dependent_pbe0_with_vibrations": 5.032}, "cations": {"Al": {"anions_around": 4.167, "median_bond_angstrom": 1.807}, "Hf": {"anions_around": 6.143, "median_bond_angstrom": 2.119}}, "largest_force_left_ev_angstrom": 0.051, "structure_from_learned_potential": {"lattice_angstrom": [[11.185, 0.0, 0.0], [0.0, 11.185, 0.0], [0.0, 0.0, 11.185]], "sites_fractional": [["Al", 0.5559, 0.1122, 0.8301], ["O", 0.7602, 0.5105, 0.0243], ["O", 0.1865, 0.5915, 0.0756], ["Al", 0.5129, 0.4351, 0.5322], ["Hf", 0.5969, 0.963, 0.3482], ["O", 0.1421, 0.3215, 0.9739], ["O", 0.5237, 0.5741, 0.6123], ["Hf", 0.2994, 0.0613, 0.2189], ["O", 0.3259, 0.7642, 0.1214], ["O", 0.0751, 0.8073, 0.9886], ["O", 0.4712, 0.3659, 0.6645], ["O", 0.6416, 0.142, 0.3232], ["O", 0.6125, 0.6588, 0.8538], ["N", 0.9109, 0.7709, 0.4707], ["Hf", 0.1231, 0.4254, 0.1304], ["Al", 0.6734, 0.2886, 0.359], ["Hf", 0.8213, 0.4429, 0.1911], ["O", 0.1801, 0.4635, 0.5169], ["Al", 0.3576, 0.2693, 0.7052], ["Hf", 0.7813, 0.2761, 0.7232], ["O", 0.8226, 0.8076, 0.9711], ["Al", 0.8569, 0.189, 0.0418], ["Hf", 0.983, 0.2083, 0.2981], ["Hf", 0.4994, 0.748, 0.5472], ["O", 0.597, 0.9583, 0.8188], ["O", 0.1703, 0.9452, 0.1472], ["O", 0.0882, 0.3656, 0.7467], ["Hf", 0.8454, 0.9183, 0.1133], ["N", 0.1446, 0.0966, 0.799], ["O", 0.8594, 0.405, 0.6179], ["O", 0.6036, 0.7057, 0.1135], ["N", 0.5547, 0.7686, 0.3632], ["Hf", 0.6484, 0.9916, 0.6296], ["Hf", 0.9344, 0.8321, 0.6422], ["O", 0.8102, 0.9371, 0.7094], ["Hf", 0.9802, 0.6911, 0.8725], ["O", 0.942, 0.1835, 0.6944], ["N", 0.8334, 0.3252, 0.3436], ["N", 0.848, 0.2727, 0.8959], ["Hf", 0.4112, 0.4024, 0.2414], ["Al", 0.3458, 0.9921, 0.4776], ["O", 0.0608, 0.2327, 0.4647], ["Al", 0.6388, 0.6076, 0.0028], ["Hf", 0.7157, 0.8048, 0.8141], ["Hf", 0.0879, 0.1182, 0.61], ["Hf", 0.1408, 0.9843, 0.9624], ["O", 0.9609, 0.2926, 0.137], ["Hf", 0.5862, 0.172, 0.1391], ["N", 0.7438, 0.8742, 0.2546], ["O", 0.2446, 0.9988, 0.5994], ["Hf", 0.2429, 0.7436, 0.7619], ["Hf", 0.3676, 0.6029, 0.041], ["Al", 0.2199, 0.5556, 0.3933], ["O", 0.9829, 0.5187, 0.1982], ["Hf", 0.2337, 0.2862, 0.4224], ["O", 0.4289, 0.5752, 0.2157], ["O", 0.3318, 0.3588, 0.8347], ["O", 0.6591, 0.4047, 0.8128], ["O", 0.5853, 0.349, 0.2409], ["O", 0.5181, 0.504, 0.9833], ["N", 0.2216, 0.4228, 0.2892], ["O", 0.1611, 0.1918, 0.257], ["N", 0.1099, 0.6062, 0.7347], ["O", 0.4114, 0.3783, 0.425], ["N", 0.7706, 0.5886, 0.2921], ["O", 0.4006, 0.1275, 0.7696], ["N", 0.648, 0.1604, 0.6985], ["O", 0.9686, 0.8068, 0.2166], ["O", 0.632, 0.7992, 0.6468], ["Hf", 0.3538, 0.2509, 0.9869], ["N", 0.5008, 0.9581, 0.514], ["O", 0.3459, 0.6457, 0.4309], ["Hf", 0.8835, 0.9273, 0.3885], ["Hf", 0.5033, 0.5073, 0.7933], ["O", 0.3264, 0.1281, 0.3952], ["O", 0.2781, 0.9014, 0.8542], ["O", 0.3994, 0.2265, 0.1715], ["O", 0.1373, 0.6694, 0.3151], ["O", 0.3483, 0.7769, 0.6331], ["O", 0.7516, 0.0701, 0.0786], ["O", 0.9952, 0.9914, 0.5264], ["O", 0.2716, 0.0971, 0.0268], ["O", 0.0194, 0.5296, 0.9401], ["O", 0.657, 0.3922, 0.4815], ["O", 0.9303, 0.0479, 0.2542], ["Al", 0.8182, 0.437, 0.4668], ["Hf", 0.0289, 0.227, 0.8581], ["O", 0.4886, 0.0158, 0.2034], ["N", 0.5285, 0.1986, 0.9664], ["O", 0.071, 0.8299, 0.7599], ["N", 0.8563, 0.7027, 0.7465], ["Hf", 0.9409, 0.6559, 0.3359], ["O", 0.9534, 0.5243, 0.4602], ["Hf", 0.1398, 0.7655, 0.1531], ["Al", 0.726, 0.3721, 0.9518], ["Hf", 0.0367, 0.4846, 0.6201], ["Al", 0.2841, 0.0217, 0.7512], ["N", 0.332, 0.6058, 0.8554], ["O", 0.3139, 0.906, 0.342], ["O", 0.7413, 0.9902, 0.4724], ["O", 0.7346, 0.2923, 0.0929], ["Al", 0.6726, 0.7182, 0.2548], ["O", 0.3223, 0.4171, 0.0707], ["O", 0.9845, 0.085, 0.994], ["Hf", 0.3932, 0.7433, 0.2922], ["Hf", 0.1766, 0.4818, 0.8606], ["O", 0.2478, 0.238, 0.6008]]}, "structure_after_r2scan": {"lattice_angstrom": [[11.088, 0.044, -0.007], [0.044, 11.068, -0.212], [-0.007, -0.212, 11.396]], "sites_fractional": [["Al", 0.5611, 0.1225, 0.8288], ["O", 0.746, 0.4849, 0.031], ["O", 0.1814, 0.5724, 0.067], ["Al", 0.5166, 0.4324, 0.5385], ["Hf", 0.5901, 0.9594, 0.3505], ["O", 0.134, 0.3275, 0.9746], ["O", 0.5253, 0.5766, 0.6132], ["Hf", 0.3036, 0.0615, 0.2131], ["O", 0.326, 0.7552, 0.124], ["O", 0.0992, 0.8018, 0.974], ["O", 0.4652, 0.3719, 0.6674], ["O", 0.6402, 0.1399, 0.3205], ["O", 0.6187, 0.6586, 0.8556], ["N", 0.9177, 0.777, 0.4622], ["Hf", 0.1293, 0.3987, 0.1459], ["Al", 0.6772, 0.2873, 0.3617], ["Hf", 0.8208, 0.4324, 0.188], ["O", 0.1804, 0.4719, 0.5212], ["Al", 0.3522, 0.2777, 0.7115], ["Hf", 0.776, 0.2851, 0.7264], ["O", 0.8294, 0.8074, 0.9597], ["Al", 0.8547, 0.1755, 0.0372], ["Hf", 0.9824, 0.2021, 0.2952], ["Hf", 0.4923, 0.7461, 0.5459], ["O", 0.5973, 0.9668, 0.8169], ["O", 0.1719, 0.9444, 0.1422], ["O", 0.0809, 0.3722, 0.7535], ["Hf", 0.8372, 0.9036, 0.1189], ["N", 0.1435, 0.1035, 0.7975], ["O", 0.8616, 0.4093, 0.6205], ["O", 0.6244, 0.7077, 0.1102], ["N", 0.5507, 0.7656, 0.362], ["Hf", 0.6441, 0.9944, 0.6285], ["Hf", 0.9365, 0.838, 0.6368], ["O", 0.808, 0.9411, 0.704], ["Hf", 0.9736, 0.7044, 0.8651], ["O", 0.9408, 0.192, 0.6931], ["N", 0.8385, 0.32, 0.3464], ["N", 0.8324, 0.2583, 0.8971], ["Hf", 0.4187, 0.4017, 0.2475], ["Al", 0.3404, 0.9978, 0.4728], ["O", 0.065, 0.23, 0.4577], ["Al", 0.6454, 0.6022, 0.9996], ["Hf", 0.7136, 0.8069, 0.8056], ["Hf", 0.0869, 0.1276, 0.6091], ["Hf", 0.1454, 0.9876, 0.9585], ["O", 0.9582, 0.2803, 0.1373], ["Hf", 0.5907, 0.1644, 0.1441], ["N", 0.7422, 0.8708, 0.2625], ["O", 0.2452, 0.0065, 0.597], ["Hf", 0.2447, 0.7474, 0.7714], ["Hf", 0.3655, 0.5922, 0.0433], ["Al", 0.2189, 0.5621, 0.3999], ["O", 0.9901, 0.5011, 0.205], ["Hf", 0.2358, 0.2963, 0.4271], ["O", 0.4402, 0.5734, 0.2137], ["O", 0.3279, 0.3642, 0.843], ["O", 0.6542, 0.4047, 0.816], ["O", 0.595, 0.3511, 0.2458], ["O", 0.517, 0.505, 0.9792], ["N", 0.2337, 0.4294, 0.2981], ["O", 0.1606, 0.2156, 0.2408], ["N", 0.112, 0.6118, 0.7422], ["O", 0.4203, 0.3732, 0.4279], ["N", 0.775, 0.5844, 0.2907], ["O", 0.3987, 0.1385, 0.7806], ["N", 0.6441, 0.1669, 0.6954], ["O", 0.9662, 0.7872, 0.1982], ["O", 0.6244, 0.8019, 0.647], ["Hf", 0.3615, 0.2523, 0.9819], ["N", 0.4948, 0.9594, 0.5131], ["O", 0.348, 0.6485, 0.4365], ["Hf", 0.8788, 0.9326, 0.3916], ["Hf", 0.5013, 0.5148, 0.7941], ["O", 0.3171, 0.1304, 0.3887], ["O", 0.285, 0.9132, 0.8504], ["O", 0.41, 0.2221, 0.1702], ["O", 0.1477, 0.673, 0.3091], ["O", 0.3458, 0.7755, 0.6408], ["O", 0.7495, 0.055, 0.0759], ["O", 0.991, 0.9999, 0.5262], ["O", 0.278, 0.0998, 0.0269], ["O", 0.9969, 0.5468, 0.9314], ["O", 0.6621, 0.3908, 0.4859], ["O", 0.9318, 0.0366, 0.2518], ["Al", 0.8251, 0.4347, 0.4713], ["Hf", 0.021, 0.2296, 0.8579], ["O", 0.4883, 0.0086, 0.2008], ["N", 0.5473, 0.2205, 0.9658], ["O", 0.0707, 0.8406, 0.7551], ["N", 0.8555, 0.7074, 0.7308], ["Hf", 0.9443, 0.65, 0.3332], ["O", 0.956, 0.5284, 0.4636], ["Hf", 0.1391, 0.7595, 0.1421], ["Al", 0.6906, 0.3428, 0.9591], ["Hf", 0.0362, 0.4908, 0.6279], ["Al", 0.2839, 0.0279, 0.7476], ["N", 0.3315, 0.6097, 0.8628], ["O", 0.3144, 0.9083, 0.3377], ["O", 0.7339, 0.9949, 0.4731], ["O", 0.7375, 0.2743, 0.103], ["Al", 0.6725, 0.7118, 0.2569], ["O", 0.3293, 0.4065, 0.0809], ["O", 0.9874, 0.0835, 0.9878], ["Hf", 0.3865, 0.7382, 0.2942], ["Hf", 0.1626, 0.4914, 0.8745], ["O", 0.2474, 0.247, 0.6021]]}, "run_times": ["r²SCAN and HSE06 on the channel's crystal in our DFT code (8 atoms): 26 s on 16 vCPUs (Intel Xeon).", "melt, quench and vibrations of the glass with PET-MAD, 6 runs (107 atoms): 1,385 to 3,462 s each on 4 vCPUs (AMD EPYC, Intel Xeon).", "r²SCAN relaxation of the glass in our DFT code, 6 runs (107 atoms): 176 to 462 s each on 16 vCPUs (AMD EPYC, Intel Xeon).", "levels of the glass in our DFT code, once with HSE06 and twice with dielectric-dependent PBE0, 6 runs (107 atoms): 370 to 725 s each on 16 vCPUs (AMD EPYC, Intel Xeon).", "melt and quench of the insulator on the channel with PET-MAD, 10 runs (218 atoms): 1,037 to 1,689 s each on 16 vCPUs (AMD EPYC).", "r²SCAN relaxation of the stack in our DFT code, 10 runs (218 atoms): 164 to 442 s each on 16 vCPUs (Intel Xeon)."]}